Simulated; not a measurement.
{"formula": "RbSbBr6", "space_group": "C2/c", "property": "relaxed structure and formation energy", "method": {"name": "r²SCAN+rVV10", "program": "dft"}, "notes": ["DFT took every step of the relaxation. No distortion of lower symmetry was looked for, except any that an order of spins or orbitals brings, so the crystal may be unstable against one.", "The values with spin–orbit coupling rest on a further run, with no atom moved. All the others leave it out.", "The hull is built from a list of measured and predicted phases of these elements, in the same method. Most of those were relaxed by a learned potential and then loosely by DFT, which in a few left the potential's cell as it was.", "A label such as Br1 counts that element's sites, in the structure's order.", "The formation energy is relative to bcc Rb, rhombohedral Sb and solid Br₂.", "The gap of a halide in r²SCAN+rVV10 is typically 25 to 35% too narrow, by our tests."], "caution": "Some of these results are doubtful; see the notes after them.", "structure": {"cell": {"a": 12.614, "b": 6.615, "c": 12.56, "beta": 100.02}, "sites": [["Rb", "4e", 0, 0.0859, 0.25], ["Sb", "4c", 0.25, 0.25, 0], ["Br", "8f", 0.074, 0.3939, 0.8881], ["Br", "8f", 0.1457, 0.0702, 0.5353], ["Br", "8f", 0.2043, 0.4147, 0.1725]], "relaxed_in": "r²SCAN+rVV10", "before_relaxation": {"source": "a calculated one from the Alexandria database", "space_group": "C2/c", "cell": {"a": 11.903, "b": 8.883, "c": 12.288, "beta": 95.2}, "sites": [["Rb", "4e", 0, 0.011, 0.25], ["Sb", "4c", 0.25, 0.25, 0], ["Br", "8f", 0.0563, 0.3319, 0.9038], ["Br", "8f", 0.1749, 0.0247, 0.5184], ["Br", "8f", 0.183, 0.323, 0.1895]]}}, "values": {"formation_energy_eV_per_atom": -0.905, "energy_above_hull_meV_per_atom": 0, "cohesive_energy_eV_per_atom": 2.47, "band_gap_eV": 1.34, "gap_is_direct": false, "least_direct_gap_eV": 1.36, "density_g_per_cm3": 4.42, "volume_Å3_per_atom": 32.25, "magnetic_order": "none", "formation_energy_with_spin_orbit_eV_per_atom": -0.903, "band_gap_with_spin_orbit_eV": 1.31, "least_direct_gap_with_spin_orbit_eV": 1.31, "dimensions_of_bonding": 3, "is_polar": false, "nearest_neighbours_Å": {"Sb–Br": 2.57, "Rb–Br": 3.63}, "neighbours": {"Rb": "12 Br at 3.63 to 3.89 Å [RbBr₁₂ anticuboctahedron]", "Sb": "6 Br (2 at 2.57, 2 at 2.58 and 2 at 2.59 Å) [SbBr₆ octahedron]", "Br1": "1 Sb at 2.59 Å and 2 Rb at 3.66 and 3.89 Å", "Br2": "1 Sb at 2.57 Å and 2 Rb at 3.67 and 3.73 Å", "Br3": "1 Sb at 2.58 Å and 2 Rb at 3.63 and 3.86 Å"}, "lowest_mixture_of_other_formulas": [{"formula": "Rb2SbBr6", "space_group": "Fm-3m", "share_of_atoms": 0.562, "formation_energy_eV_per_atom": -1.263, "structure_is_from": "the Materials Project"}, {"formula": "SbBr3", "space_group": "Pnma", "share_of_atoms": 0.25, "formation_energy_eV_per_atom": -0.663, "structure_is_from": "the Materials Project"}, {"formula": "Br2", "share_of_atoms": 0.188}], "energy_above_that_mixture_meV_per_atom": -29}, "notes_on_the_results": {"notes": ["The crystal's relaxation moved far from the starting structure.", "Started from a learned potential's guess instead, DFT relaxes the crystal into another form, which isn't clearly lower.", "Another structure of this formula, one from Alexandria in space group C2/c too but with its atoms arranged differently, lies 18 meV per atom above the crystal.", "The relaxed crystal is itself among the listed phases, one built by analogy with a form of RbSbCl₆.", "No moments survive from a start with parallel spins.", "The band gap is indirect, from a point near k = (0.18, 0.22, −0.37) to Γ. At their nearest, the two edges' k-points lie 0.28 Å⁻¹ apart. The least direct gap lies at Γ. Here k is in the reciprocal axes of the conventional cell."], "on_the_method": {"known_error": "On compounds with a large volume per atom in our tests, it missed measured formation enthalpies by 0.06 eV per atom and volumes by 1.7% on average. Its competing phases and elements may have used any of our builds. Put on one zero, their energies agreed within 0.13 meV per atom in nine of ten, but about one magnetic run in fifty ended in another state."}}, "run_times": {"relaxation_and_ground_state": ["The learned potential PET-MAD, first guess at the structure, which DFT may not use (16 atoms): 8 s on 4 vCPUs (AMD EPYC).", "r²SCAN+rVV10 single point, 3 runs (16 atoms): from 8 s (18 k-points, spin-polarised) to 10 s (72 k-points) on 16 vCPUs (Intel Xeon), summing to 28 s.", "r²SCAN+rVV10 single point (16 atoms, 15 k-points): 18 s on 4 vCPUs (Intel Xeon).", "r²SCAN+rVV10 relaxation, 6 runs (16 atoms): from 7 s (16 k-points, 2 steps) to 24 s (18 k-points, 11 steps) on 16 vCPUs (Intel Xeon), summing to 81 s.", "r²SCAN+rVV10 single point with band energies, 4 runs (16 atoms, 24 k-points): from 7 s (bands at 15 k-points) to 22 s (bands at 64 k-points) on 16 vCPUs (Intel Xeon), summing to 46 s.", "r²SCAN+rVV10+SOC single point with band energies (16 atoms, 15 k-points, bands at 11 k-points): 22 s on 16 vCPUs (Intel Xeon).", "Together these used 49 vCPU-minutes."]}}